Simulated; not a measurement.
{"formula": "Pd5GaAs", "space_group": "P4/mmm", "property": "phonon-limited electrical resistivity", "method": {"name": "An attempt at harmonic phonons and their coupling to the electrons by linear response in r²SCAN, without spin–orbit coupling, and then at the Boltzmann equation, whose result our own script scales to the converged plasma energy", "program": "dft", "known_error": "In our tests, several metals that have been made had an imaginary phonon in PBEsol, and of the 48 that didn't, three had one in r²SCAN."}, "notes": ["The DFT code relaxed the crystal again in r²SCAN, where its volume is the same. Linear response gave its harmonic phonons and their coupling to the electrons, on a mesh that stands for a supercell 12 Å wide. The electrons' smearing of 0.4 eV, with which the phonons were calculated, can hide a weak charge-density wave. For the sums over the Fermi surface, the phonons and their coupling were interpolated onto a much denser mesh."], "caution": "Some of these results are doubtful; see the notes after them.", "structure": {"cell": {"a": 3.957, "c": 6.889}, "sites": [["Pd", "1a", 0, 0, 0], ["Pd", "4i", 0, 0.5, 0.2786], ["Ga", "1c", 0.5, 0.5, 0], ["As", "1b", 0, 0, 0.5]], "relaxed_in": "r²SCAN", "starting_structure": "a calculated one from the Materials Project"}, "values": {"resistivity_300K_microohm_cm": null}, "ground_state": {"method": "r²SCAN", "program": "dft", "energy_above_hull_meV_per_atom": 0, "magnetic_order": "none"}, "notes_on_the_results": {"notes": ["No value is given. In r²SCAN it has an imaginary harmonic phonon, of 2.8i meV at q = (0.5, 0.5, 0.5) in the reciprocal axes of the cell that is given. The crystal may distort, or be held by its atoms' own motion, or the functional may be wrong. A mode this small can also come from too few k-points. In that phonon, Pd has 100% of the atoms' mean square displacement. That displacement is 100% in the plane of a and b. Of the mean square motion between Pd and its nearest neighbours (Ga, Pd and As), nearly all is across the bonds. The run stops at the first phonon past about 2.5i meV, so any that it hadn't reached may be more strongly imaginary. There were 2 runs, in which the phonons' mesh, the k-points and the Fermi surface's mesh stood for supercells of the following widths. At 12, 36 and 95 Å, some phonons came out imaginary between the calculated wavevectors, and λ was 0.15. At 14, 27 and 110 Å, a calculated phonon was imaginary, at 2.8i meV. The last run that gave numbers is the one at 12, 36 and 95 Å.", "The run's numbers follow all the same. They may be far off.", "By the Boltzmann equation, phonons give a perfect crystal 20.0 μΩ cm at 300 K, as the inverse of its mean conductivity. It is 22.8 in the plane of a and b, and 16.1 along c.", "Carriers, in r²SCAN: a plasma energy of 3.07 eV, 0.12 states per eV per atom at the Fermi level, and a root mean square speed of 0.69 × 10⁶ m/s. The plasma energy is a root mean square over directions. It is 2.95 in the plane of a and b, and 3.29 along c.", "Scattering: λ = 0.15, and λ_tr = 0.17 with each collision counted by how much it turns the current. Half of λ_tr comes from phonons under 7.8 meV. The lifetime, by Drude's formula, is 25.9 fs.", "In μΩ cm, the resistivity is 1207 λ_tr over the square of the plasma energy in eV, times 0.98 for how fully 300 K excites the phonons, and times 0.96 for the rest: the current favours the states that scatter least, and the bands change within kT of the Fermi level. With only the temperature and the phonons' excitation changed, as in Ziman's formula, it rises by 0.347% per K at 300 K, and falls to 4.11 μΩ cm at 77 K, where that formula errs high. Half of the resistivity at 77 K comes from phonons under 6.6 meV.", "The mean free path, weighted by the current, is 20.3 nm. A square wire 8 nm wide along c, the best of three directions at right angles, would have 60.3 μΩ cm, if its walls scatter every electron diffusely. Wires in other directions may differ: in our two tests on cubic metals, they gave up to 7% more in NiAl, and about twice as much in ReO₃.", "By Drude's formula, the resistivity is scaled from the plasma energy on the Fermi surface's mesh to the converged one. The mean free path isn't scaled, and its change with the mesh isn't given. With an eighth of the points on the mesh for the Fermi surface, the resistivity comes out within 1%, and the wire's differs by 13%. The full mesh's density of states is within 3% of the converged one. These numbers are from the run at 12, 36 and 95 Å. At q = (0.5, 0, 0), q = (0.5, 0, 0.5), q = (0.5, 0.5, 0) and q = (0.5, 0.5, 0.5) in the reciprocal axes of the cell that is given, where a distortion would double the primitive cell, the phonons are merely interpolated, so an instability there could be missed. The usual correction of the interpolated phonons, from the Fermi surface's mesh, couldn't be had, so they are interpolated plainly, which can put λ a fifth or more off."]}, "run_times": {"this_property": ["r²SCAN single point, 2 runs (7 atoms): 9 s (96 k-points) and 24 s (810 k-points) on 4 vCPUs (AMD EPYC).", "r²SCAN relaxation (7 atoms, 384 k-points, 3 steps): 13 s on 4 vCPUs (AMD EPYC).", "r²SCAN DFPT electron–phonon coupling with its ground state, Boltzmann resistivity and Eliashberg equations (7 atoms, 486 k-points, 18-point q-mesh, 9,216-point fine k- and q-mesh): 38 min on 60 vCPUs (Intel Xeon).", "r²SCAN DFPT electron–phonon coupling with its ground state, Boltzmann resistivity and Eliashberg equations, stopped early after an imaginary phonon (7 atoms, 144 k-points, 18-point q-mesh): 5.6 min on 60 vCPUs (Intel Xeon).", "Together these used 44 vCPU-hours."]}}